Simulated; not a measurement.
{"formula": "Ca3Mn2N4", "space_group": "Pnna", "property": "band gap", "method": {"name": "HSE06, without phonons or spin–orbit coupling", "program": "dft", "known_error": "In our tests on 44 magnetic insulators of 3d metals, HSE06 missed the measured gap, mostly an edge of absorption, by 0.7 eV on average, and was usually too wide."}, "notes": ["Whether the gap is direct is judged in the zone of the magnetic cell, which is twice as large as the crystal's primitive cell and folds its bands.", "HSE06 can hold up moments and open a false gap in a compound that is really a metal, as many with one d electron or a mixed valence are.", "The remaining notes are on the crystal's structure and ground state.", "r²SCAN can choose the wrong magnetic order, or give one to a crystal that really has none."], "values": {"band_gap_eV": 1.33, "gap_type": "indirect, but nearly direct", "least_direct_gap_eV": 1.36}, "structure": {"cell": {"a": 5.605, "b": 9.701, "c": 9.024}, "sites": [["Ca", "4c", 0.25, 0, 0.0992], ["Ca", "8e", 0.1107, 0.1562, 0.4152], ["Mn", "4c", 0.25, 0, 0.7667], ["Mn", "4d", 0.6363, 0.25, 0.25], ["N", "8e", 0.0018, 0.0816, 0.6627], ["N", "8e", 0.1254, 0.64, 0.6229]], "relaxed_in": "r²SCAN", "starting_structure": "a calculated one from the Materials Project"}, "ground_state": {"method": "r²SCAN", "program": "dft", "energy_above_hull_meV_per_atom": 19, "band_gap_eV": 0.43, "magnetic_order": "antiferromagnetic"}, "run_times": {"this_property": ["HSE06 single point with band energies (72 atoms, 6 k-points, bands at 3 k-points, spin-polarised): 1.9 min on 32 vCPUs (AMD EPYC)."]}}